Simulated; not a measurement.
{"formula": "Fe4O5", "space_group": "Cmcm", "property": "surface energy and band edges", "of": {"face": "(1 3 2)", "termination": "O (out of FeO), with Fe (out of FeO) at 0.18 Å, O at 0.75 Å, Fe6O6 at 1.09 Å, O at 1.43 Å, FeO at 2.02 Å, FeO at 2.21 Å and O at 2.80 Å beneath it as cut"}, "method": {"name": "r²SCAN+U (U = 2.5 eV on Fe) on a slab", "program": "dft"}, "notes": ["Those differ slightly, which adds to the error of any difference between the runs, and can by itself fail a check.", "The cut isn't flat, but goes round some atoms.", "The cut breaks 22.7 Fe–O (2.01 to 2.18 Å) bonds per nm², for the two new faces together.", "In the slab, the orbitals that have a U started from the crystal's own filling. The free atoms were slightly shaken. The outer ions' other fillings weren't searched, and one may lie lower.", "The slab is bare and stoichiometric. A learned potential (PET-OMat) chose its cut and starting positions, from which r²SCAN+U relaxed it.", "The remaining notes are on the crystal's structure and ground state.", "In our tests on oxides, the gap in r²SCAN with a U missed measured ones by 0.5 eV on average, and was about as often too wide as too narrow.", "r²SCAN+U can choose the wrong magnetic order, or give one to a crystal that really has none."], "caution": "Some of these results are doubtful; see the notes after them.", "structure": {"cell": {"a": 2.885, "b": 9.946, "c": 12.593}, "sites": [["Fe", "4a", 0, 0, 0], ["Fe", "4c", 0, 0.4944, 0.25], ["Fe", "8f", 0, 0.2625, 0.6156], ["O", "4c", 0, 0.8458, 0.25], ["O", "8f", 0, 0.0793, 0.1484], ["O", "8f", 0, 0.3654, 0.0358]], "relaxed_in": "r²SCAN+U (U = 2.5 eV on Fe)", "starting_structure": "a measured one from the Crystallography Open Database", "slab": {"atoms": 108, "thickness_A": 12.3, "surface_cell": {"a": 6.6, "b": 13.61, "gamma": 78.1}}}, "values": {"surface_energy_J_per_m2": null, "ionisation_energy_eV": null, "electron_affinity_eV": null}, "ground_state": {"method": "r²SCAN+U", "program": "dft", "energy_above_hull_meV_per_atom": 68, "magnetic_order": "antiferromagnetic", "kind_of_order_is_decided_in_this_method": false}, "notes_on_the_results": {"notes": ["The slab, or the cell that it's set against, may not have kept the crystal's state of spins and orbitals. More than 3.5 Å below the face, neighbouring atoms move 0.6 Å against each other as the slab relaxes, so it may no longer be a piece of this crystal. So its figures are unreliable, and none is given as a value.", "The remaining notes are on the crystal's structure and ground state.", "An atom of Fe has a shortest bond of 2.03 Å, against 2.20 in the starting structure.", "The lowest calculated mixture of competing phases rests on the fitted energy of Fe, with which that metal's compounds are usually off by 0.1 eV for each of its atoms, and seldom by over 0.3. Alloys and other metal-rich compounds of Fe are left out in r²SCAN+U, and one of them might lower the mixture.", "The magnetic order is undecided, since the lowest states are too close to rank with confidence.", "In its magnetic order, a distortion shifts atoms by up to 0.03 Å, which is averaged out in the structure that is given."], "on_the_method": {"known_error": "None applies, since it gives no value."}}, "run_times": {"this_property": ["The learned potential PET-OMat, first guess at the structure, which DFT may not use (36 atoms): 13 s on 4 vCPUs (AMD EPYC).", "The learned potential PET-OMat, screening and relaxations of candidate slabs, 5 runs: from 9 s (at most 96 atoms) to 17 min (at most 191 atoms, 12 faces) on 16 vCPUs (AMD EPYC), summing to 27 min.", "r²SCAN+U relaxation in a fixed cell, 7 runs (spin-polarised): from 4.7 min (36 atoms, 90 k-points, 6 steps) to 52 min (108 atoms, 8 k-points, cell with vacuum, 33 steps) on 16 vCPUs, summing to 1.8 h.", "r²SCAN+U relaxation in a fixed cell (180 atoms, 8 k-points, spin-polarised, cell with vacuum, 7 steps): 13 min on 32 vCPUs (AMD EPYC).", "r²SCAN+U single point, 12 runs (spin-polarised): from 26 s (36 atoms, 90 k-points) to 11 min (72 atoms, 30 k-points, cell with vacuum) on 16 vCPUs (AMD EPYC), summing to 34 min.", "r²SCAN+U single point, 2 runs (spin-polarised, cell with vacuum): 8.4 min (180 atoms, 15 k-points) and 15 min (72 atoms, 110 k-points) on 32 vCPUs (AMD EPYC).", "r²SCAN+U single point with band energies (180 atoms, 15 k-points, bands at 17 k-points, spin-polarised, cell with vacuum): 14 min on 32 vCPUs (AMD EPYC).", "r²SCAN+U single point with band energies, 3 runs (spin-polarised): from 12 s (36 atoms, 20 k-points, bands at 1 k-point) to 6.7 min (72 atoms, 30 k-points, bands at 38 k-points, cell with vacuum) on 16 vCPUs (AMD EPYC), summing to 7.2 min.", "HSE06 single point with band energies (36 atoms, 20 k-points, bands at 4 k-points, spin-polarised): 2.0 min on 16 vCPUs (AMD EPYC).", "PBEsol+U single point, 2 runs (36 atoms, 10 k-points, spin-polarised): 28 to 42 s each on 4 vCPUs (Intel Xeon).", "PBEsol+U search for the lowest filling of the orbitals (36 atoms, 10 k-points, spin-polarised, light settings): 41 s on 16 vCPUs (AMD EPYC).", "HSE06 single point with band energies (36 atoms, 20 k-points, bands at 4 k-points, spin-polarised): 19 min on 16 vCPUs (AMD EPYC).", "HSE06 single point, with its SCF unconverged, 2 runs (108 atoms, 6 k-points, spin-polarised, cell with vacuum): 76 min to 2.4 h each on 32 vCPUs (Intel Xeon).", "HSE06 single point, with its SCF unconverged (36 atoms, 12 k-points, spin-polarised, cell with vacuum): 3.6 min on 16 vCPUs (AMD EPYC).", "r²SCAN+U relaxation in a fixed cell (36 atoms, 20 k-points, spin-polarised, cell with vacuum, 7 steps): 15 min on 16 vCPUs (AMD EPYC).", "HSE06 single point (36 atoms, 12 k-points, spin-polarised, cell with vacuum): 46 min on 16 vCPUs (AMD EPYC).", "r²SCAN+U single point, with its SCF unconverged, 2 runs (72 atoms, 30 k-points, spin-polarised, cell with vacuum): 2.2 h each on 16 vCPUs (AMD EPYC).", "r²SCAN+U single point, out of memory (72 atoms, 30 k-points, spin-polarised, cell with vacuum): 7 s on 32 vCPUs (AMD EPYC).", "Together these used 282 vCPU-hours.", "These runs were for 5 cuts of its faces together."]}}